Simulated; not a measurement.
{"formula": "CeIrIn", "space_group": "P-62m", "property": "Bader charges", "method": {"name": "r²SCAN, with Bader's analysis of the density", "program": "our DFT code", "known_error": "In our tests on over 100 crystals, our DFT code's and VASP's mean charges of an element differed by 0.01 e in the median, and by about 0.3 e at most, in perchlorates, where our DFT code's match a calculation with all the electrons."}, "notes": ["Sites are numbered by element in the order of the structure's list, and are given only where an element's atoms differ by 0.05 e or more.", "A Bader charge is not an oxidation state: in a salt it's usually smaller, and in an alloy it also counts how the atoms share the space.", "Our own script averages the atoms' charges, and gives any maximum of the density on a bond between two like atoms of a non-metal or metalloid to those atoms.", "Electrons between the atoms, as in an electride, count as an atom's unless the density has a maximum there.", "The values leave out spin–orbit coupling.", "The remaining notes are on the crystal's structure and ground state.", "r²SCAN leaves the 4f electron of trivalent Ce at the Fermi level, which can make an insulator a metal. A partly filled 4f shell has several states in r²SCAN, and a calculation can end in one that is up to 0.1 eV per atom above the lowest."], "caution": "The crystal's structure or ground state is in some doubt; see the notes after the results.", "structure": {"cell": {"a": 7.535, "c": 4.002}, "sites": [["Ce", "3f", 0.4129, 0, 0], ["Ir", "1a", 0, 0, 0], ["Ir", "2d", "1/3", "2/3", 0.5], ["In", "3g", 0.7496, 0, 0.5]], "relaxed_in": "r²SCAN", "starting_structure": "a calculated one from the Materials Project"}, "values": {"mean_charges_e": {"Ce": 1.45, "Ir": -1.63, "In": 0.18}, "charges_of_unlike_sites_e": {"Ir1": -1.57, "Ir2": -1.66}, "mean_basin_volumes_Å3": {"Ce": 19.9, "Ir": 25.9, "In": 19.8}}, "ground_state": {"method": "r²SCAN", "program": "our DFT code", "energy_above_hull_meV_per_atom": 0, "magnetic_order": "antiferromagnetic", "kind_of_order_is_decided_in_this_method": false}, "notes_on_the_results": {"notes": ["The remaining notes are on the crystal's structure and ground state.", "The magnetic order is undecided, since the lowest states are too close to rank with confidence. DFT often gives a metal weak moments that the real one lacks, so this one's may not be real.", "Spin–orbit coupling takes the ground state's largest spin moment from 0.45 to 0.26 μB."]}, "run_times": {"this_property": ["Our DFT code, r²SCAN single point with Bader charges (18 atoms, 288 k-points, spin-polarised): 2.6 min on 16 vCPUs (AMD EPYC)."]}}